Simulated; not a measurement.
{"formula": "Co3NiB4", "space_group": "Pm", "property": "Bader charges", "method": {"name": "r²SCAN, with Bader's analysis of the density", "program": "our DFT code", "known_error": "In our tests on over 100 crystals, our DFT code's and VASP's mean charges of an element differed by 0.01 e in the median, and by about 0.3 e at most, in perchlorates, where our DFT code's match a calculation with all the electrons."}, "notes": ["A Bader charge is not an oxidation state: in a salt it's usually smaller, and in an alloy it also counts how the atoms share the space.", "Our own script averages the atoms' charges, and gives any maximum of the density on a bond between two like atoms of a non-metal or metalloid to those atoms.", "Electrons between the atoms, as in an electride, count as an atom's unless the density has a maximum there.", "The remaining notes are on the crystal's structure and ground state.", "r²SCAN puts the magnetic metals Cr, Fe and Co too low in energy beside many of their compounds, so one that has been made can seem unstable, most of all where that element is among its competing phases."], "structure": {"cell": {"a": 3.867, "b": 2.99, "c": 5.295, "beta": 90.58}, "sites": [["Co", "1a", 0, 0, 0], ["Co", "1a", 0.2576, 0, 0.5031], ["Co", "1b", 0.5024, 0.5, 0.1458], ["Ni", "1b", 0.7574, 0.5, 0.6453], ["B", "1a", 0.4986, 0, 0.8613], ["B", "1a", 0.7562, 0, 0.3496], ["B", "1b", 0.0068, 0.5, 0.2876], ["B", "1b", 0.2547, 0.5, 0.7934]], "relaxed_in": "r²SCAN", "starting_structure": "a guess, made by putting other elements into another crystal's structure, and relaxing or resizing it with learned potentials"}, "values": {"mean_charges_e": {"Co": 0.26, "Ni": 0.24, "B": -0.25}, "mean_basin_volumes_Å3": {"Co": 8.7, "Ni": 8.8, "B": 6.6}}, "ground_state": {"method": "r²SCAN", "program": "our DFT code", "energy_above_hull_meV_per_atom": 6, "magnetic_order": "none"}, "run_times": {"this_property": ["Our DFT code, r²SCAN single point with Bader charges (8 atoms, 1,400 k-points): 21 s on 16 vCPUs (AMD EPYC)."]}}